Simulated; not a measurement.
{"fragment": "CCCC", "formula": "C4", "face": "IrSi(011)", "about": "Part of a survey of atoms and small clusters of C, B, Si and P, some with N or O, which a precursor or co-reactant might leave in the thermal atomic layer deposition of IrSi on itself. The slab was cut from the crystal at rev-vdW-DF2's lattice (a = 5.556, b = 3.295, c = 6.265 Å), and is 7.4 Å thick, with its lowest 50% of atoms held and Si outermost. In rev-vdW-DF2 it had the lowest surface energy, by only 1 to 3%, of 38 endings of 9 low-index faces that aren't polar, each in its smallest cell, at chemical potentials midway between those of the film's equilibria with its two neighbouring solids. In rev-vdW-DF2's tests of this slab with Cl, CO and an adatom, a finer k-mesh than the energies' moved an energy of adsorption by up to 0.03 eV (1.6%), and more held layers by 0.07 eV (4.1%), where the percentages are of those energies' mean size.", "method": "Plane-wave PAW DFT. rev-vdW-DF2 made the structures and vibrations, from starts that learned potentials proposed, and r²SCAN+rVV10, optB88-vdW and RPBE are single points on those structures. optB88-vdW is close kin to rev-vdW-DF2, so their agreement shows little, and RPBE has no dispersion, so it binds large fragments too weakly. A star marks what is adsorbed. Each fragment is alone in its cell on a clean face, where a film that grows is crowded and rough. Energies are electronic, with no zero-point energy unless they say so. The slab is Ir48Si48, with its lowest 48 atoms held, in a cell of 1.57 nm² by 22.5 Å, with a dipole correction. Its k-mesh is 2×2 shifted for structures and 2×2 shifted for energies, which are extrapolated from a Gaussian smearing of 0.2 eV. Each energy had a search for lower electronic states. rev-vdW-DF2's also tested for a magnet, and the other methods have spin only where it found one. Free molecules and solids were relaxed in rev-vdW-DF2 too, in cells and meshes of their own, and each method has one cutoff for them and the slab. Atoms count as bonded within 1.22 times the sum of their covalent radii plus 0.1 Å, and hollows of different stacking aren't told apart. Wavenumbers are with the slab held still, so by the reduced mass the stretch of a bond to one of its atoms is too low, by up to about half where that atom is much the lighter.", "search": "The learned potential PET-MAD relaxed 112 starts, which were made by docking it at random sites. It then tried 64 changes to the lowest. Another learned potential relaxed 144 more starts. DFT relaxed 5 of the proposed structures.", "known_errors": ["Against 9 binding energies of H, O and small molecules on Ru, Rh and Ir, derived from measurements, the mean absolute error was 0.33 eV (29% of the mean size) in rev-vdW-DF2, 0.49 (43%) in r²SCAN+rVV10, 0.33 (29%) in optB88-vdW and 0.29 (25%) in RPBE. In rev-vdW-DF2, all of them were too strong. RPBE's error is mostly that of NH₃ and two alkanes, which it binds too weakly or not at all. In rev-vdW-DF2, 7 differences between them of over 0.2 eV (0.61 on average) were 25% off, and 100% had the right sign. So rev-vdW-DF2 missed our pass mark (0.2 eV and 25%, with differences under 50% off and 85% right in sign). Trends between faces are barely tested. No measured case had a halogen, a precursor or a large ligand, or was on Mo or a compound.", "No measured case had B, Si, P, a bare cluster or a C–C scission, and the error in an energy of formation grows with each atom.", "A random 75 early fragments were searched again, about three times as hard and from another seed. In rev-vdW-DF2 that found a state over 0.1 eV lower (3% of a mean formation energy) in 6 of them, by at most 0.8 eV. The larger ones among them had had about 50 to 65 starts on PET-MAD, where later ones have 112."], "first_starts_that_became_something_else_on_PET-MAD": {"cyclo[CCCC]*": 1}, "formation_energy_eV": {"reaction": "4 CH4(g) → CCCC* + 8 H2(g)", "rev-vdW-DF2": 8.26, "r²SCAN+rVV10": 8.88, "optB88-vdW": 8.15, "RPBE": 9.24, "range": "1.09 eV, 13% of their mean size (0.73 eV without RPBE)", "signs": "agree"}, "formation_energy_per_atom_eV": {"rev-vdW-DF2": 2.07, "r²SCAN+rVV10": 2.22, "optB88-vdW": 2.04, "RPBE": 2.31}, "in_rev-vdW-DF2": {"bonded": "C to 1 Si; C to 1 Ir and 1 Si", "bonds_to_the_slab_Å": {"C1–Si(s)": [1.83], "C4–Si(s)": [1.83], "C4–Ir(s)": [2.37]}, "own_bonds_Å": {"C1–C2": 1.25, "C2–C3": 1.34, "C3–C4": 1.26}, "bader_charge_e": -1.63, "bader_charges_e": {"C1": -0.59, "C2": -0.19, "C3": -0.17, "C4": -0.68}, "work_function_eV": {"clean": 4.95, "with_it": 5.17}, "d_band_centre_of_the_bonded_atoms_when_clean_eV": -2.14, "largest_move_of_a_slab_atom_Å": 0.21, "poses_and_their_eV_above_it_on_the_structures_mesh": [["C to 1 Si; C to 1 Ir and 1 Si", 0.0], ["C to 1 Ir and 1 Si; C to 1 Si", 0.0], ["C to 1 Si (×2)", 0.14], ["C to 2 Ir and 1 Si; C to 1 Ir and 1 Si", 0.34]], "structure_Å": "C1 0.00 0.00 1.77; C2 -0.57 1.09 2.03; C3 -1.09 2.31 1.87; C4 -1.46 3.41 1.37; Si(s) 0.42 -0.83 0.20; Ir(s) -1.97 2.39 -0.71; Si(s) -1.77 4.75 0.15"}, "run_times": ["a search for a fragment's poses with the learned potential PET-MAD (100 atoms): 403 s on 16 vCPUs (AMD EPYC).", "relaxations with a learned potential, and not DFT (100 atoms): 19 s on one shared H100.", "rev-vdW-DF2 relaxation of a slab, 6 runs (96 to 100 atoms): 55 to 252 s each on 16 vCPUs (AMD EPYC, Intel Xeon).", "rev-vdW-DF2 single point on a slab, with a search for lower electronic states, 3 runs (96 to 100 atoms): 24 to 241 s each on 16 vCPUs (AMD EPYC).", "r²SCAN+rVV10 single point on a slab, with a search for lower electronic states, 2 runs (96 to 100 atoms): 105 to 126 s each on 16 vCPUs (AMD EPYC).", "optB88-vdW single point on a slab, with a search for lower electronic states, 2 runs (96 to 100 atoms): 24 to 58 s each on 16 vCPUs (AMD EPYC, Intel Xeon).", "RPBE single point on a slab, with a search for lower electronic states, 2 runs (96 to 100 atoms): 22 to 27 s each on 16 vCPUs (AMD EPYC).", "rev-vdW-DF2 force constants of an adsorbate by finite differences in the DFT code (100 atoms): 468 s on 16 vCPUs (AMD EPYC)."]}